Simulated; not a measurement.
{"title": "an adsorbed MoF₃ taking F from the terrace, and leaving as MoF₄, on Mo(110) with 4 F on the cell's terrace", "sort": "a metal adatom's uptake of a ligand, and its desorption", "process": "chemical etching, by neutral molecules or atoms in a vacuum, with no ions, light or solvent", "equation": "*MoF₃ + *F → MoF₄(g)", "notation": "A star marks an atom or group that is bound to the metal, and (g) one molecule in the gas. The adatom is written with every ligand that touches it, whether or not that also touches the terrace.", "surface": "Mo(110), with one Mo adatom as *MoF₃, and 4 further F on the terrace in each cell (3.6 per nm²). A learned potential relaxed 240 arrangements, and DFT 3 of the lowest that have just those ligands on the adatom, a further F near it and a whole terrace. The lowest that kept those ligands and the terrace in DFT began the search for paths. But the energies count from a form that r²SCAN+rVV10 puts about 0.42 eV lower. It came from a later check, which compared the minima that DFT had already met with any new ones that a learned potential proposed and DFT relaxed, with the further F at any distance. Another may be lower still.", "series": [{"series": "A metal's adatom takes a ligand from the terrace and desorbs (the element that it takes: F; the atoms of that element that it already has: 3; its other ligands, which are O atoms: 0; the atoms of that element on the cell's terrace: 4)", "what_changes": "the metal and its face", "here": "Mo on Mo(110)"}, {"series": "A metal's adatom takes a ligand from the terrace and desorbs (the metal and its face: Mo on Mo(110); the atoms of that element that it already has: 3; its other ligands, which are O atoms: 0; the atoms of that element on the cell's terrace: 4)", "what_changes": "the element that it takes", "here": "F"}, {"series": "A metal's adatom takes a ligand from the terrace and desorbs (the metal and its face: Mo on Mo(110); the element that it takes: F; its other ligands, which are O atoms: 0; the atoms of that element on the cell's terrace: 4)", "what_changes": "the atoms of that element that it already has", "here": 3}, {"series": "A metal's adatom takes a ligand from the terrace and desorbs (the metal and its face: Mo on Mo(110); the element that it takes: F; the atoms of that element that it already has: 3; the atoms of that element on the cell's terrace: 4)", "what_changes": "its other ligands, which are O atoms", "here": 0}, {"series": "A metal's adatom takes a ligand from the terrace and desorbs (the metal and its face: Mo on Mo(110); the element that it takes: F; the atoms of that element that it already has: 3; its other ligands, which are O atoms: 0)", "what_changes": "the atoms of that element on the cell's terrace", "here": 4}], "method": {"slab": "The slab was cut from the bulk crystal, with 4 atomic layers. The lowest 2 are held at the bulk's places. For this record DFT relaxed all but the 32 held atoms of the slab's 72 (Mo₆₅F₇), in a periodic cell of 10.89 by 10.89 Å at 109° (1.12 nm²) that is 22.5 Å high.", "dft": "Plane-wave PAW DFT, with a cutoff of 570 eV (around which the plane waves fade out), a 3×3 mesh of k-points centred on Γ, Gaussian smearing of 0.2 eV and a dipole correction. Each gas is one molecule in a box, at the same cutoff. Structures were converged on r²SCAN+rVV10's own forces, to 0.03 eV/Å unless a doubt says otherwise, by our optimiser, in which a learned potential only chooses the next point. Each energy is then a single point with a search for lower electronic states, magnetic ones included. The values in rev-vdW-DF2 and RPBE are such single points on r²SCAN+rVV10's structures, and not those methods' own minima or saddles. RPBE has no dispersion term, so can put a state that dispersion binds, as it does a large adsorbed molecule, far too high.", "search": "Paths were searched with the potential PET-MAD (PET-MAD-S 1.6, learned from r²SCAN without spin), with D3(BJ) added. From 2 choices of reacting atoms it relaxed 395 poses with the bonds half made, tried to climb from 8 of them to saddles, and drove the bonds from 56 other starts, and found 5 paths, repeats included. The choices were of these sorts: with F pulled along the terrace; with F pulled off the terrace. 5 of the lowest paths were then tried in DFT. Each saddle has a negative curvature in DFT, and was followed down on both sides. A lower path, or another reaction altogether, may exist. Beside those counts, a second search from 43 new starts, with another learned potential, offered DFT two further paths. A further search with the first potential set a terrace's F down all around the group, and pulled it in from 8 places where it came to rest. That gave no path, or none that looked clearly better, for DFT to follow. The path from those searches leaves out a move of over 1 Å on the terrace. So a learned potential tried 266 hops, turns and uptakes, in search of a whole route, with any minima that the terrace's symmetry or an exchange of like atoms relates taken as one. DFT sized 1 route, by a few steps of relaxation at new minima, and across the proposed modes of new saddles. The record gives the best that DFT then followed, with each saddle converged and followed down on both sides. Not every saddle's vibrations were calculated, and at those without, only a few directions were tested for a second negative curvature.", "zero_point_terms": "They are harmonic, from the vibrations of 9 atoms at and around the reacting bonds, with all the others held.", "warnings": "The optimiser's points go through the program's interface for dynamics, which can warn of a trajectory's energy whenever the search jumps to an unrelated structure. A real change of electronic state at a given structure shows against its single point, and is then listed as a doubt."}, "known_errors": ["This sort of step hasn't been checked against measurements. In a related check of 14 measured bonds of H, O, Cl and I atoms to metals, r²SCAN+rVV10 overbound by a mean 12% (28% in the four with a halogen), where RPBE erred by 5%.", "In 25 such steps whose site and path were searched again, from other seeds and harder, the barrier moved by a mean 0.09 eV (16%). It fell by 0.1 to 0.2 eV in four, and rose by 0.1 to 0.5 eV in six. ", "Energies are electronic ones, extrapolated to no smearing, with no zero-point, thermal or entropy terms and no spin–orbit coupling. They hold for this slab and coverage, and the slab's size wasn't varied for this case.", "The adatom stands for one that a step edge, an ion or earlier etching has supplied, and the cost of making it isn't included. Real metals often etch through a thicker reacted layer, or as dimers and trimers, which weren't calculated."], "doubts": ["The leaving molecule has an open shell, for which semilocal DFT without spin–orbit coupling is less sure. That bears only on the energies to the gas.", "Some of these results are doubtful; see the notes after them."], "reacting_bonds": {"mechanism_searched": "The adatom binds one more F, which may also stay bound to the terrace. The path ends at the adsorbed MoF₄, if that has a minimum, and the desorption is then given only as an energy.", "bonds_to_form": ["Mo65–F69"], "bonds_free_to_break_or_stay": ["Mo49–F69", "Mo61–F69", "Mo64–F69"]}, "outcome": "Two saddles were found on the path. The step's largest rise is from the surface before the step to the products apart. At the path's end the new ligand is on 1 terrace atom.", "values": [{"quantity": "barrier", "definition": "The energy of saddle 2 less that of the surface before the step. It's the path's largest rise from a minimum to a later saddle.", "eV": {"r²SCAN+rVV10": 0.57, "rev-vdW-DF2": 0.6, "RPBE": 0.77}, "agreement": "The slab's 2 methods with dispersion span 0.03 eV, or 5% of r²SCAN+rVV10's value.", "zero_point_term_to_add_eV": {"r²SCAN+rVV10": -0.02}}, {"quantity": "reverse barrier", "definition": "The energy of saddle 2 less that of the path's end. It's the largest such rise on the way back from the path's end, from a minimum that has the new bond, and before any clearly lower one that lacks it.", "eV": {"r²SCAN+rVV10": 0.5, "rev-vdW-DF2": 0.5, "RPBE": 0.55}, "agreement": "The slab's 2 methods with dispersion span 0.00 eV, or 0% of r²SCAN+rVV10's value.", "zero_point_term_to_add_eV": {"r²SCAN+rVV10": -0.02}}, {"quantity": "largest rise", "definition": "Each method's own largest rise from one state to a later one, between the reactants and the products, among the states that it calculated. In r²SCAN+rVV10 it's from the surface before the step to the products apart.", "eV": {"r²SCAN+rVV10": 4.8, "rev-vdW-DF2": 4.6, "RPBE": 3.12}, "agreement": "The slab's 2 methods with dispersion span 0.20 eV, or 4% of r²SCAN+rVV10's value.", "zero_point_term_to_add_eV": {"r²SCAN+rVV10": -0.05}}, {"quantity": "reaction energy", "definition": "The energy of the products apart less that of the surface before the step. It's negative where the step releases energy. The surface after is the lowest of 3 relaxed forms.", "eV": {"r²SCAN+rVV10": 4.8, "rev-vdW-DF2": 4.6, "RPBE": 3.12}, "agreement": "The slab's 2 methods with dispersion agree on the sign, and span 0.20 eV, or 4% of r²SCAN+rVV10's value. RPBE, without dispersion, has the same sign as r²SCAN+rVV10.", "zero_point_term_to_add_eV": {"r²SCAN+rVV10": -0.05}}, {"quantity": "reaction energy before anything leaves", "definition": "The energy of the path's end less that of the surface before the step. The path's end may not be the adsorbed product's lowest form.", "eV": {"r²SCAN+rVV10": 0.07, "rev-vdW-DF2": 0.1, "RPBE": 0.22}, "agreement": "The slab's 2 methods with dispersion agree on the sign, and span 0.03 eV. RPBE, without dispersion, has the same sign as r²SCAN+rVV10.", "zero_point_term_to_add_eV": {"r²SCAN+rVV10": 0.0}}, {"quantity": "desorption energy of what leaves", "definition": "The energy of the products apart less that of the path's end. It includes the surface's relaxation afterwards, and no barrier to it was searched for. The path's end may not be the adsorbed product's lowest form.", "eV": {"r²SCAN+rVV10": 4.72, "rev-vdW-DF2": 4.5, "RPBE": 2.9}, "agreement": "The slab's 2 methods with dispersion agree on the sign, and span 0.22 eV, or 5% of r²SCAN+rVV10's value. RPBE, without dispersion, has the same sign as r²SCAN+rVV10.", "zero_point_term_to_add_eV": {"r²SCAN+rVV10": -0.06}}], "rate_constants": {"about": "log₁₀ of rates in s⁻¹ over one saddle at one site, by harmonic transition-state theory. Each takes its method's energies, and r²SCAN+rVV10's quantum vibrations of the atoms that the zero-point terms cover, with those under 50 cm⁻¹ raised to that. The spread is that of the methods with dispersion. It isn't the whole error, since tunnelling, other paths, anharmonic motion and the other atoms' entropy are left out. None is given where a barrier is too low for the theory, or from a molecule that the method binds by under 3kT. They haven't been checked against measurements, and aren't rates of growth or etching.", "tables": [{"of": "From the surface before the step over saddle 2. The products lie above this saddle, so the whole step can be far slower.", "rates": [{"celsius": 25, "log10_per_second": {"r²SCAN+rVV10": 3.1, "rev-vdW-DF2": 2.6, "RPBE": -0.2}, "spread_in_decades": 0.5}, {"celsius": 250, "log10_per_second": {"r²SCAN+rVV10": 7.2, "rev-vdW-DF2": 6.9, "RPBE": 5.3}, "spread_in_decades": 0.3}, {"celsius": 600, "log10_per_second": {"r²SCAN+rVV10": 9.4, "rev-vdW-DF2": 9.2, "RPBE": 8.3}, "spread_in_decades": 0.2}]}, {"of": "Backwards from the path's end over saddle 2.", "rates": [{"celsius": 25, "log10_per_second": {"r²SCAN+rVV10": 4.5, "rev-vdW-DF2": 4.5, "RPBE": 3.6}, "spread_in_decades": 0.0}, {"celsius": 250, "log10_per_second": {"r²SCAN+rVV10": 8.1, "rev-vdW-DF2": 8.1, "RPBE": 7.6}, "spread_in_decades": 0.0}, {"celsius": 600, "log10_per_second": {"r²SCAN+rVV10": 10.0, "rev-vdW-DF2": 10.0, "RPBE": 9.7}, "spread_in_decades": 0.0}]}]}, "notes": ["Where two minima follow each other on the path, the saddle between them wasn't located. They can differ in conformation or in bonding.", "In the surface after the step the other adsorbed F atoms are in the lowest arrangement that was relaxed for this record, so the energies to the gas include their rearranging.", "A separate search found no form of the adsorbed product that lies more than 0.05 eV below the path's end in r²SCAN+rVV10.", "In rev-vdW-DF2 the atoms' moments differ much from r²SCAN+rVV10's in saddle 2.", "In RPBE the atoms' moments differ much from r²SCAN+rVV10's in saddle 2."], "states": {"about": "All of these are r²SCAN+rVV10's, unless a key names another method. An atom's number is its place in the cell, and a bonded neighbour is any atom within about 1.3 times the sum of the covalent radii, which at a saddle can be a mere contact. Energies count from the surface before the step, with any arriving gas far away. An imaginary wavenumber is from DFT's curvature along a direction that the optimiser's model gave, so its size is a lower limit. Atoms' moments are Hirshfeld's. Where a molecule has no bound empty level, its LUMO is a state of its box. A d band's centre is taken from 10 eV below the Fermi level to 5 eV above. The dipole is the whole cell's, and is positive where its positive end is on top.", "in_order": [{"state": "the surface before the step", "is": "a minimum", "energy_eV": 0.0, "lengths_Å": {"Mo65–F69": 5.06, "Mo49–F69": 3.75, "Mo61–F69": 2.3, "Mo64–F69": 2.12}, "bonded_neighbours_Å": {"Mo49": "11 Mo at 2.60 to 3.21", "Mo61": "F69 2.30, 10 Mo at 2.59 to 3.13", "Mo64": "F69 2.12, 10 Mo at 2.53 to 3.19", "Mo65": "F66 1.90, F67 2.04, F68 2.04, Mo54 2.51, Mo49 2.60, Mo50 2.84, Mo53 2.86", "F69": "Mo64 2.12, Mo60 2.27, Mo61 2.30"}, "bader_charges_e": {"Mo49": -0.04, "Mo61": 0.18, "Mo64": 0.21, "Mo65": 1.17, "F69": -0.74}, "work_function_eV": 5.61, "d_band_centres_from_the_fermi_level_eV": {"Mo49": -0.36, "Mo61": -0.45, "Mo64": -0.34, "Mo65": -0.05}, "dipole_e_Å": -0.5}, {"state": "the path's start", "is": "a minimum", "energy_eV": 0.0, "lengths_Å": {"Mo65–F69": 5.06, "Mo49–F69": 3.75, "Mo61–F69": 2.3, "Mo64–F69": 2.12}}, {"state": "saddle 1", "is": "a saddle", "energy_eV": 0.46, "lengths_Å": {"Mo65–F69": 5.04, "Mo49–F69": 3.75, "Mo61–F69": 2.29, "Mo64–F69": 2.12}, "angles_deg": {"Mo49–F69–Mo65": 30, "Mo61–F69–Mo65": 60, "Mo64–F69–Mo65": 80}, "imaginary_wavenumber_per_cm": 148, "bonded_neighbours_Å": {"Mo49": "11 Mo at 2.58 to 3.22", "Mo61": "F69 2.29, 10 Mo at 2.59 to 3.13", "Mo64": "F69 2.12, 10 Mo at 2.53 to 3.19", "Mo65": "F66 1.96, F67 2.00, F68 2.05, Mo54 2.51, Mo49 2.58, Mo53 2.81, Mo50 2.88", "F69": "Mo64 2.12, Mo60 2.28, Mo61 2.29"}, "bader_charges_e": {"Mo49": -0.09, "Mo61": 0.19, "Mo64": 0.21, "Mo65": 1.09, "F69": -0.75}, "moments_muB": {"cell": 0.24, "Mo49": -0.01, "Mo61": -0.01, "Mo64": -0.01, "Mo65": 0.29, "F69": 0.0}, "work_function_eV": 4.98, "dipole_e_Å": -0.11}, {"state": "intermediate 1", "is": "a minimum", "energy_eV": 0.24, "lengths_Å": {"Mo65–F69": 4.88, "Mo49–F69": 3.76, "Mo61–F69": 2.3, "Mo64–F69": 2.12}, "other_bonds_since_the_reactants": "Mo54–F66 formed"}, {"state": "intermediate 2", "is": "a minimum", "energy_eV": 0.57, "lengths_Å": {"Mo65–F69": 3.37, "Mo49–F69": 2.34, "Mo61–F69": 2.11, "Mo64–F69": 2.28}, "other_bonds_since_the_reactants": "Mo54–F66 formed, and Mo60–F69 parted"}, {"state": "saddle 2", "is": "a saddle", "energy_eV": 0.57, "lengths_Å": {"Mo65–F69": 2.97, "Mo49–F69": 2.26, "Mo61–F69": 2.11, "Mo64–F69": 2.59}, "angles_deg": {"Mo49–F69–Mo65": 55, "Mo61–F69–Mo65": 111, "Mo64–F69–Mo65": 128}, "imaginary_wavenumber_per_cm": 100, "bonded_neighbours_Å": {"Mo49": "F69 2.26, 11 Mo at 2.50 to 3.28", "Mo61": "F69 2.11, 10 Mo at 2.57 to 3.17", "Mo64": "10 Mo at 2.55 to 3.15", "Mo65": "F68 1.99, F66 2.02, F67 2.05, Mo49 2.50, Mo54 2.58, Mo50 2.87, Mo53 2.89", "F69": "Mo61 2.11, Mo49 2.26"}, "bader_charges_e": {"Mo49": 0.19, "Mo61": 0.25, "Mo64": 0.05, "Mo65": 1.07, "F69": -0.75}, "moments_muB": {"cell": 0.61, "Mo49": -0.1, "Mo61": 0.01, "Mo64": -0.01, "Mo65": 0.69, "F69": 0.0}, "work_function_eV": 4.63, "dipole_e_Å": 0.11, "other_bonds_since_the_reactants": "Mo54–F66 formed, and Mo60–F69 parted"}, {"state": "the path's end", "is": "a minimum", "energy_eV": 0.07, "lengths_Å": {"Mo65–F69": 2.0, "Mo49–F69": 2.18, "Mo61–F69": 3.41, "Mo64–F69": 3.59}, "bonded_neighbours_Å": {"Mo49": "F69 2.18, 11 Mo at 2.59 to 3.34", "Mo61": "10 Mo at 2.62 to 3.14", "Mo64": "10 Mo at 2.60 to 3.11", "Mo65": "F69 2.00, F66 2.00, F68 2.01, F67 2.01, Mo54 2.56, Mo49 2.59, Mo50 2.86, Mo53 2.91", "F69": "Mo65 2.00, Mo49 2.18"}, "bader_charges_e": {"Mo49": 0.26, "Mo61": 0.01, "Mo64": -0.03, "Mo65": 1.34, "F69": -0.71}, "moments_muB": {"cell": 0.62, "Mo49": -0.04, "Mo61": 0.0, "Mo64": -0.01, "Mo65": 0.63, "F69": 0.03}, "work_function_eV": 4.75, "dipole_e_Å": 0.04, "other_bonds_since_the_reactants": "Mo54–F66 formed, and Mo60–F69 parted"}, {"state": "the surface after the step", "is": "a minimum", "bonded_neighbours_Å": {"Mo49": "10 Mo at 2.63 to 3.15", "Mo61": "F72 2.30, 10 Mo at 2.57 to 3.16", "Mo64": "F72 2.12, 10 Mo at 2.55 to 3.17"}, "bader_charges_e": {"Mo49": -0.06, "Mo61": 0.15, "Mo64": 0.21}, "work_function_eV": 4.74, "dipole_e_Å": 0.06}, {"state": "the leaving gas", "is": "a molecule of MoF₄", "lengths_Å": {"Mo65–F69": 1.86}, "bonded_neighbours_Å": {"Mo65": "F68 1.86, F69 1.86, F67 1.86, F66 1.86", "F69": "Mo65 1.86"}, "bader_charges_e": {"Mo65": 2.44, "F69": -0.61}, "moments_muB": {"molecule": 2.0, "Mo65": 1.59}, "homo_lumo_gap_eV": {"r²SCAN+rVV10": 2.6}}]}, "structures": {"about": "Positions in Å of the reacting groups and the atoms that hold them, with the vacuum along +z. The minima and saddles are r²SCAN+rVV10's. The slab is periodic in its plane, so two bonded atoms may be printed a cell apart.", "the path's start": "Mo49 3.62 5.11 12.58; Mo50 2.78 7.63 12.71; Mo53 6.32 5.11 12.71; Mo54 5.47 7.74 12.57; Mo60 -1.03 2.68 12.67; Mo61 0.91 5.14 12.62; Mo64 1.93 2.50 12.60; Mo65 4.61 6.47 14.56; F66 4.75 6.70 16.43; F67 6.25 5.30 14.80; F68 2.91 7.58 14.80; F69 0.64 3.36 14.05", "saddle 1": "Mo49 3.60 5.10 12.55; Mo50 2.75 7.61 12.71; Mo53 6.32 5.10 12.72; Mo54 5.47 7.72 12.58; Mo60 -1.03 2.67 12.67; Mo61 0.92 5.13 12.63; Mo64 1.93 2.50 12.60; Mo65 4.63 6.40 14.54; F66 5.40 8.04 15.28; F67 6.23 5.25 14.88; F68 2.90 7.47 14.82; F69 0.64 3.36 14.05", "saddle 2": "Mo49 3.63 5.05 12.59; Mo50 2.77 7.65 12.66; Mo53 6.33 5.10 12.70; Mo54 5.48 7.75 12.65; Mo60 -0.99 2.62 12.61; Mo61 0.91 5.16 12.62; Mo64 1.89 2.53 12.57; Mo65 4.48 6.33 14.55; F66 5.82 7.83 14.79; F67 6.22 5.28 14.82; F68 2.79 7.34 14.87; F69 2.14 4.52 14.21", "the path's end": "Mo49 3.57 5.05 12.65; Mo50 2.79 7.62 12.69; Mo53 6.33 5.13 12.69; Mo54 5.51 7.77 12.63; Mo60 -0.96 2.64 12.62; Mo61 0.91 5.10 12.56; Mo64 1.84 2.53 12.54; Mo65 4.56 6.44 14.60; F66 5.66 8.10 14.78; F67 6.21 5.33 14.86; F68 2.91 7.56 14.88; F69 3.46 4.78 14.81"}, "notes_on_the_results": {"doubts": ["The single point of intermediate 1 has a force of 0.39 eV/Å, where the run that made its structure had 0.02. That run had no spin, and the single point has moments.", "The single point of intermediate 2 has a force of 0.31 eV/Å, where the run that made its structure had 0.03. That run had no spin, and the single point has moments.", "The single point of saddle 2 has a force of 0.53 eV/Å, where the run that made its structure had 0.01. That run had no spin, and the single point has moments.", "The single point of the path's end has a force of 0.19 eV/Å, where the run that made its structure had 0.01. That run had no spin, and the single point has moments."]}, "run_times": ["search for an adatom's site with the learned potential PET-MAD and D3(BJ), 2 runs (72 atoms): 491 to 531 s each on 16 vCPUs (AMD EPYC).", "r²SCAN+rVV10 relaxation, with the learned potential PET-MAD choosing the steps, 15 runs (67 to 72 atoms): 162 to 1,120 s each on 16 vCPUs (AMD EPYC, AMD EPYC 9755, Intel Xeon, Intel Xeon 6975P-C).", "r²SCAN+rVV10 single point, with a search for lower electronic states, 23 runs (67 to 72 atoms): 632 to 2,707 s each on 16 vCPUs (AMD EPYC, AMD EPYC 9755, Intel Xeon, Intel Xeon 6975P-C).", "r²SCAN+rVV10 relaxations of a molecule in the DFT code, from several shapes and spins (5 atoms): 824 s on 8 vCPUs (AMD EPYC).", "starts for a second search with the learned potential PET-MAD and D3(BJ), 2 runs (72 atoms): 177 to 400 s each on 8 vCPUs (AMD EPYC).", "searches for saddles and their ends with a learned potential, and not DFT, 7 runs (72 atoms): 14 to 208 s each on one shared H100.", "single points on a second search's paths with the learned potential PET-MAD and D3(BJ), 2 runs (72 atoms): 60 to 67 s each on 4 vCPUs (AMD EPYC, Intel Xeon).", "search for the step's paths with the learned potential PET-MAD and D3(BJ), 2 runs (72 atoms): 1,715 to 2,095 s each on 16 vCPUs (AMD EPYC, Intel Xeon).", "r²SCAN+rVV10 search for saddles and their ends in the DFT code, with the learned potential PET-MAD choosing the steps, 2 runs (72 atoms): 4,987 to 7,257 s each on 16 vCPUs (AMD EPYC 9755, Intel Xeon).", "relaxations with the learned potential PET-MAD and D3(BJ) (67 atoms): 397 s on 8 vCPUs (AMD EPYC).", "a run of the DFT code that needed more memory (67 atoms): 488 s on 16 vCPUs (AMD EPYC).", "r²SCAN+rVV10 relaxation, with the learned potential PET-MAD choosing the steps (67 atoms): 594 s on 32 vCPUs (Intel Xeon).", "r²SCAN+rVV10 relaxation of a molecule in the DFT code, with the learned potential PET-MAD choosing the steps, 4 runs (5 atoms): 131 to 1,574 s each on 8 vCPUs (AMD EPYC, Intel Xeon).", "r²SCAN+rVV10 single point of a molecule in the DFT code, with a search for lower electronic states, 2 runs (5 atoms): 50 to 269 s each on 8 vCPUs (AMD EPYC, Intel Xeon).", "rev-vdW-DF2 single point of a molecule in the DFT code, with a search for lower electronic states (5 atoms): 23 s on 8 vCPUs (AMD EPYC).", "RPBE single point of a molecule in the DFT code, with a search for lower electronic states (5 atoms): 13 s on 8 vCPUs (AMD EPYC).", "rev-vdW-DF2 single point, with a search for lower electronic states (72 atoms): 766 s on 16 vCPUs (AMD EPYC 9755).", "RPBE single point, with a search for lower electronic states (72 atoms): 714 s on 16 vCPUs (AMD EPYC 9755).", "rev-vdW-DF2 single points on 3 structures in the DFT code, with a search for lower electronic states (72 atoms): 748 s on 32 vCPUs (Intel Xeon).", "RPBE single points on 3 structures in the DFT code, with a search for lower electronic states (72 atoms): 520 s on 32 vCPUs (AMD EPYC).", "r²SCAN+rVV10 force constants by finite differences in the DFT code, 7 runs (67 to 72 atoms): 1,787 to 4,332 s each on 16 vCPUs (AMD EPYC, AMD EPYC 9755, Intel Xeon).", "r²SCAN+rVV10 force constants by finite differences in the DFT code (5 atoms): 216 s on 8 vCPUs (AMD EPYC).", "search for paths from an adatom's other sides with the learned potential PET-MAD and D3(BJ) (72 atoms): 1,960 s on 16 vCPUs (AMD EPYC).", "rev-vdW-DF2 single point, with a search for lower electronic states (72 atoms): 357 s on 32 vCPUs (AMD EPYC 9755).", "RPBE single point, with a search for lower electronic states (72 atoms): 388 s on 32 vCPUs (AMD EPYC 9755).", "relaxations with a learned potential, and not DFT (72 atoms): 1 s on one shared H100.", "r²SCAN+rVV10 rough relaxation of a proposed saddle across its mode in the DFT code, with the learned potential PET-MAD choosing the steps, 2 runs (72 atoms): 197 to 217 s each on 16 vCPUs (AMD EPYC 9755).", "r²SCAN+rVV10 rough relaxation of a proposed minimum in the DFT code, with the learned potential PET-MAD choosing the steps (72 atoms): 253 s on 16 vCPUs (AMD EPYC 9755).", "rev-vdW-DF2 single points on 4 structures in the DFT code, with a search for lower electronic states (72 atoms): 1,158 s on 32 vCPUs (AMD EPYC 9755).", "RPBE single points on 4 structures in the DFT code, with a search for lower electronic states (72 atoms): 1,215 s on 32 vCPUs (AMD EPYC 9755)."]}